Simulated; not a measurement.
{"series": "Core levels after adsorption of the compounds MCl4 on bare monoclinic HfO₂(-111)", "what_changes": "the central atom M", "about": "These values are gathered from the members' own records, and the series may have further members that aren't given here. A pair of members is compared in the methods that have both. The methods disagree on it if two put it in opposite orders, each by more than any stated margin, and it's otherwise too close to tell if one is within that margin. Signs are counted likewise. A percentage is null where the mean size is within the margin. Agreement between methods doesn't show that they're right.", "quantities": [{"quantity": "shift of the named atom's line from the free molecule's, in eV", "methods_and_checks": ["Plane-wave PAW DFT in VASP 6.6.1, as the difference of total energies with and without a core hole, corrected on a surface for the hole's periodic images. Each functional takes the same structure, which r²SCAN+rVV10 in our DFT code relaxed, mostly from a learned potential's proposal. Each element's binding energies are tied to one measured line, so the functionals' agreement on their size shows little, and it's their changes between members that test them. The runs have a frozen core, and on our test molecules r²SCAN's 2p shifts of Al, Si, P and S were on average 6 to 7% larger than all-electron PySCF's, by up to 0.6 eV, and some metals' were off by as large a share or more. A small shift whose initial- and final-state parts nearly cancel can be off by a larger one. A member with unlike atoms of an element gives the sort that its note names. Unless the quantity names an element, that atom can be of another element from one member to the next, as the one that binds comes first. Outside metals each face has its own zero, its vacuum level, so a change of binding energy between faces includes that of their potentials, and spectra wouldn't show it as it stands. Members can differ in their site and coverage, and their own records have the known errors."], "members": [{"member": "SiCl4", "note": "2p3/2 of Si in SiCl4, bonded to 4 Cl, and to O of the surface; counted from free SiCl4's Si bonded to 4 Cl; its sort is unchecked against measurements", "r²SCAN": -1.85, "HSE06": -1.81, "PBEsol": -1.88}, {"member": "TiCl4", "note": "2p3/2 of Ti in TiCl4, bonded to 4 Cl, and to O of the surface; counted from free TiCl4's Ti bonded to 4 Cl; its own record has a doubt; its sort is unchecked against measurements. Its energy was slow to settle, probably as electrons drifted into a level that the hole pulls down, so every functional's value may include some or all of that transfer. Its values, but for PBEsol's, are from a second start, which stops sooner, with less transfer of electrons, and where a transfer is real the first may be the better.", "HSE06": -1.37, "PBEsol": -1.57}, {"member": "ZrCl4", "note": "3d5/2 of Zr in ZrCl4, bonded to 4 Cl, and to 2 O of the surface; counted from free ZrCl4's Zr bonded to 4 Cl; its own record has a doubt; its sort is unchecked against measurements", "r²SCAN": -1.82, "HSE06": -1.77, "PBEsol": -1.84}, {"member": "HfCl4", "note": "4f7/2 of Hf in HfCl4, bonded to 4 Cl, and to 2 O of the surface; counted from free HfCl4's Hf bonded to 4 Cl; its own record has a doubt; its sort is unchecked against measurements", "r²SCAN": -1.95, "HSE06": -1.92, "PBEsol": -1.98}]}, {"quantity": "Cl 2p3/2 binding energy from the clean face's vacuum level, in eV", "methods_and_checks": ["Plane-wave PAW DFT in VASP 6.6.1, as the difference of total energies with and without a core hole, corrected on a surface for the hole's periodic images. Each functional takes the same structure, which r²SCAN+rVV10 in our DFT code relaxed, mostly from a learned potential's proposal. Each element's binding energies are tied to one measured line, so the functionals' agreement on their size shows little, and it's their changes between members that test them. The runs have a frozen core, and on our test molecules r²SCAN's 2p shifts of Al, Si, P and S were on average 6 to 7% larger than all-electron PySCF's, by up to 0.6 eV, and some metals' were off by as large a share or more. A small shift whose initial- and final-state parts nearly cancel can be off by a larger one. A member with unlike atoms of an element gives the sort that its note names. Unless the quantity names an element, that atom can be of another element from one member to the next, as the one that binds comes first. Outside metals each face has its own zero, its vacuum level, so a change of binding energy between faces includes that of their potentials, and spectra wouldn't show it as it stands. Members can differ in their site and coverage, and their own records have the known errors."], "members": [{"member": "SiCl4", "note": "2p3/2 of Cl in SiCl4, bonded to Si, and to Hf of the surface; its sort is unchecked against measurements", "r²SCAN": 204.44, "HSE06": 204.43, "PBEsol": 204.43}, {"member": "TiCl4", "note": "2p3/2 of Cl in TiCl4, bonded to Ti, and to Hf of the surface; its sort is unchecked against measurements", "r²SCAN": 204.25, "HSE06": 204.31, "PBEsol": 204.25}, {"member": "ZrCl4", "note": "2p3/2 of Cl in ZrCl4, bonded to Zr, and to 2 Hf of the surface; its own record has a doubt; its sort is unchecked against measurements", "r²SCAN": 203.76, "HSE06": 203.77, "PBEsol": 203.78}, {"member": "HfCl4", "note": "2p3/2 of Cl in HfCl4, bonded to Hf, and to 2 Hf of the surface; its own record has a doubt; its sort is unchecked against measurements", "r²SCAN": 203.82, "HSE06": 203.83, "PBEsol": 203.84}], "agreement": {"margin": 0.1, "all methods": {"on_each_member's_sign": {"agree": 4, "disagree": 0}, "on_each_pair's_order": {"agree": 5, "disagree": 0, "too_close_to_tell": 1}}, "HSE06 against r²SCAN": {"on_each_member's_sign": {"agree": 4, "disagree": 0}, "on_each_pair's_order": {"agree": 5, "disagree": 0, "too_close_to_tell": 1}, "mean_difference": 0.0175, "mean_absolute_difference_as_percent_of_the_mean_size": 0.0, "mean_absolute_difference_in_changes_between_members_as_percent_of_their_mean_size": 8.5}, "PBEsol against r²SCAN": {"on_each_member's_sign": {"agree": 4, "disagree": 0}, "on_each_pair's_order": {"agree": 5, "disagree": 0, "too_close_to_tell": 1}, "mean_difference": 0.0075, "mean_absolute_difference_as_percent_of_the_mean_size": 0.0, "mean_absolute_difference_in_changes_between_members_as_percent_of_their_mean_size": 4.5}}}, {"quantity": "shift from the substrate's own line, of a surface atom that the species has changed, in eV", "methods_and_checks": ["Plane-wave PAW DFT in VASP 6.6.1, as the difference of total energies with and without a core hole, corrected on a surface for the hole's periodic images. Each functional takes the same structure, which r²SCAN+rVV10 in our DFT code relaxed, mostly from a learned potential's proposal. Each element's binding energies are tied to one measured line, so the functionals' agreement on their size shows little, and it's their changes between members that test them. The runs have a frozen core, and on our test molecules r²SCAN's 2p shifts of Al, Si, P and S were on average 6 to 7% larger than all-electron PySCF's, by up to 0.6 eV, and some metals' were off by as large a share or more. A small shift whose initial- and final-state parts nearly cancel can be off by a larger one. A member with unlike atoms of an element gives the sort that its note names. Unless the quantity names an element, that atom can be of another element from one member to the next, as the one that binds comes first. Outside metals each face has its own zero, its vacuum level, so a change of binding energy between faces includes that of their potentials, and spectra wouldn't show it as it stands. Members can differ in their site and coverage, and their own records have the known errors."], "members": [{"member": "SiCl4", "note": "4f7/2 of surface Hf bonded to 6 O, and to Cl of the species; its sort is unchecked against measurements", "r²SCAN": 0.15, "HSE06": 0.17, "PBEsol": 0.12}, {"member": "TiCl4", "note": "4f7/2 of surface Hf bonded to 6 O, and to Cl of the species; its sort is unchecked against measurements", "r²SCAN": 0.14, "HSE06": 0.16, "PBEsol": 0.12}, {"member": "ZrCl4", "note": "4f7/2 of surface Hf bonded to 6 O, and to Cl of the species; its own record has a doubt; its sort is unchecked against measurements", "r²SCAN": 0.04, "HSE06": 0.05, "PBEsol": 0.02}, {"member": "HfCl4", "note": "4f7/2 of surface Hf bonded to 6 O, and to Cl of the species; its own record has a doubt; its sort is unchecked against measurements", "r²SCAN": 0.04, "HSE06": 0.05, "PBEsol": 0.01}], "agreement": {"margin": 0.1, "all methods": {"on_each_member's_sign": {"agree": 2, "disagree": 0, "too_close_to_tell": 2}, "on_each_pair's_order": {"agree": 1, "disagree": 0, "too_close_to_tell": 5}}, "HSE06 against r²SCAN": {"on_each_member's_sign": {"agree": 2, "disagree": 0, "too_close_to_tell": 2}, "on_each_pair's_order": {"agree": 2, "disagree": 0, "too_close_to_tell": 4}, "mean_difference": 0.015, "mean_absolute_difference_as_percent_of_the_mean_size": null, "mean_absolute_difference_in_changes_between_members_as_percent_of_their_mean_size": null}, "PBEsol against r²SCAN": {"on_each_member's_sign": {"agree": 2, "disagree": 0, "too_close_to_tell": 2}, "on_each_pair's_order": {"agree": 1, "disagree": 0, "too_close_to_tell": 5}, "mean_difference": -0.025, "mean_absolute_difference_as_percent_of_the_mean_size": null, "mean_absolute_difference_in_changes_between_members_as_percent_of_their_mean_size": null}}}]}